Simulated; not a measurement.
{"material": "Ta(110) on Ta₂C(01−11) (anti-CdI₂ structure)", "family": "metal films on conducting carbides and nitrides", "design": {"metal": "Ta(110)", "substrate": "Ta2C(01-11)"}, "interface": "Ta(110) on Ta₂C(01−11) (anti-CdI₂ structure)", "metal_structure": "bcc", "model": "A clean film on a clean face, at 0 K. It is strained to a common cell with at least six of its atoms to a layer, and never to a smaller one or a multiple of that, even where the two lattices match, so it usually meets the face at many different sites. The work of adhesion is the work to part them, or twice the metal's surface energy if that is less. The contact angle follows from it by the Young–Dupré equation.", "method": "r²SCAN+rVV10 with PAW at 450 eV, in the DFT code. The learned potential PET-MAD searched for the face's reconstruction and the film's placing, and DFT relaxed the lowest that it found, with the ceramic's lower half held and the film's outer layers rigid. There is no dipole correction. Each material's crystal and surface energy, and an insulator's band edges, were calculated once beforehand, and aren't among this design's timed runs.", "check_against_measurements": {"summary": "The work of adhesion was compared with published wetting, mostly read at second hand (Samsonov 1980, Xiao 1996, Nicholas 1998, Frage 2002, and others). Nearly all is of liquid drops, whose works were divided by 0.78, the median ratio of the liquids' measured tensions to the calculated surface energies. Only six pairs on these crystals were scored, too few for a verdict. Changes between Ag, Cu, Co and Ni on TiN were 0.89 J/m² off, against 1.68 for predicting none. The one change of substrate was 2.7 J/m² off, against a single doubtful angle for Co on ZrN, so the least change is supported only for a change of metal. On TiN and TiC, Ag, Cu, Co and Sn came out 0.5 to 1.2 J/m² too high. Pairs that reacted in the laboratory or were disputed were left out, though some are allowed here, such as Co on TiC. The angle was not scored, and the height is unchecked. Those six are all on the rock salt structure. Two that were found later, Cu on Mo₂C and Ag on Ti₂SnC, were missed by 0.1 and 0.2 J/m². The second was calculated to wet fully, so its value is just twice silver's surface energy. The other structures are unchecked, as are films of Sb, Bi and compounds.", "properties": {"work of adhesion": {"bar": "missed, with an error in a change of 1.30 J/m² where at most 0.45 was allowed, on 4 independent changes where 8 were needed", "least_change_taken_as_resolved": "1.5 J/m²"}}}, "known_limit": "The work to part is the strained film's, while the metal's surface energy is the unstrained one. The contact angle, the cap on the work of adhesion and any interface energy therefore mix the two, and may be biased where the strain changes the film's area by over 5%, as it does in this cell. The size of that bias wasn't calculated.", "work_of_adhesion_J_per_m2": 4.52, "work_to_part_J_per_m2": 4.52, "work_to_part_before_sides_relax_J_per_m2": 5.24, "work_to_part_by_PET_MAD_J_per_m2": 4.06, "given_back_as_sides_relax_J_per_m2": {"film": 0.56, "ceramic": 0.16}, "contact_angle_degrees": 55, "metal_surface_energy_J_per_m2": 2.86, "ceramic_surface_energy_mean_of_both_faces_J_per_m2": 3.0, "first_layer_above_highest_ceramic_atom_angstrom": 2.13, "first_layer_to_nearest_ceramic_atom": {"Ta–Ta": {"least_angstrom": 2.7, "mean_angstrom": 2.86, "film_atoms": 12, "film_atoms_near_the_least": 12, "near_means_within_angstrom": 0.35}, "Ta–C": {"least_angstrom": 2.27, "mean_angstrom": 3.0, "film_atoms": 12, "film_atoms_near_the_least": 5, "near_means_within_angstrom": 0.35}}, "in_the_top_angstrom_of_a_cell_of_the_bare_face": "1 C and 2 Ta", "area_angstrom2": 87.1, "film_principal_strains": [-0.0159, -0.039], "angle_as_laid_between_film_shortest_in_plane_bond_and_face_shortest_repeat_degrees": 19.9, "k_mesh": [3, 3, 1], "crystals": ["Ta₂C is indexed in P-3m1, with a = 3.103 Å, c = 4.933 Å, as DFT relaxed it. It started from the Crystallography Open Database's entry 8101059, which PET-MAD relaxed first."], "structure_relaxed_by_PET_MAD": {"cell_angstrom": [[-7.757, 5.617, 0.0], [-7.757, -5.617, 0.0], [0.0, 0.0, 27.893]], "elements": ["Ta", "Ta", "Ta", "Ta", "Ta", "C", "C", "C", "C", "C", "Ta", "Ta", "Ta", "Ta", "Ta", "Ta", "Ta", "Ta", "Ta", "Ta", "C", "C", "C", "C", "C", "Ta", "Ta", "Ta", "Ta", "Ta", "Ta", "Ta", "Ta", "Ta", "Ta", "C", "C", "C", "C", "C", "Ta", "Ta", "Ta", "Ta", "Ta", "Ta", "Ta", "Ta", "Ta", "Ta", "C", "C", "C", "C", "C", "Ta", "Ta", "Ta", "Ta", "Ta", "Ta", "Ta", "Ta", "Ta", "Ta", "Ta", "Ta", "Ta", "Ta", "Ta", "Ta", "Ta", "Ta", "Ta", "Ta", "Ta", "Ta", "Ta", "Ta", "Ta", "Ta", "Ta", "Ta", "Ta", "Ta", "Ta", "Ta", "Ta", "Ta", "Ta", "Ta", "Ta", "Ta", "Ta", "Ta", "Ta", "Ta", "Ta", "Ta", "Ta", "Ta", "Ta", "Ta", "Ta", "Ta", "Ta", "Ta", "Ta"], "positions_angstrom": [[-10.86, 1.054, 5.564], [-7.757, 1.054, 5.564], [-4.654, 1.054, 5.564], [-1.551, 1.054, 5.564], [-13.962, 1.054, 5.564], [-4.654, -3.072, 5.5], [-9.308, 2.546, 5.5], [-6.205, 2.546, 5.5], [-10.86, -3.072, 5.5], [-7.757, -3.072, 5.5], [-3.103, -1.592, 5.847], [-7.757, 4.025, 5.847], [-12.411, -1.592, 5.847], [-9.308, -1.592, 5.847], [-6.206, -1.592, 5.847], [-4.654, -3.292, 7.819], [-9.309, 2.325, 7.819], [-6.206, 2.325, 7.819], [-10.86, -3.292, 7.819], [-7.757, -3.292, 7.819], [-3.103, -1.761, 7.987], [-7.757, 3.856, 7.987], [-12.411, -1.761, 7.987], [-9.308, -1.761, 7.987], [-6.206, -1.761, 7.987], [-4.654, -0.232, 8.174], [-1.551, -0.232, 8.174], [-13.963, -0.232, 8.174], [-10.86, -0.232, 8.174], [-7.757, -0.232, 8.174], [-3.095, -2.004, 10.152], [-7.751, 3.633, 10.174], [-12.418, -1.99, 10.167], [-9.317, -2.007, 10.161], [-6.214, -2.033, 10.186], [-4.663, -0.496, 10.354], [-1.543, -0.47, 10.38], [-13.962, -0.471, 10.431], [-10.866, -0.473, 10.376], [-7.757, -0.488, 10.354], [-12.42, 1.035, 10.558], [-9.306, 1.041, 10.503], [-6.209, 1.023, 10.542], [-3.112, 1.023, 10.503], [-7.749, -4.573, 10.57], [-4.684, -0.736, 12.526], [-1.599, -0.652, 12.579], [-13.948, -0.669, 12.64], [-10.782, -0.689, 12.576], [-7.764, -0.656, 12.537], [-12.357, 0.827, 12.783], [-9.25, 0.889, 12.728], [-6.222, 0.83, 12.908], [-3.176, 0.806, 12.729], [-7.812, -4.743, 12.809], [-10.816, 2.342, 12.752], [-7.75, 2.396, 12.762], [-4.664, 2.312, 12.743], [-9.386, -3.256, 12.776], [-6.208, -3.304, 13.039], [-11.774, 0.524, 15.032], [-14.114, -0.644, 15.479], [-16.602, -1.726, 15.189], [-19.266, -2.246, 15.196], [-13.975, 2.319, 15.738], [-16.332, 1.155, 15.142], [-18.96, 0.545, 14.988], [-21.7, -0.511, 15.059], [-16.476, 3.959, 15.136], [-19.146, 3.336, 15.146], [-14.016, -3.39, 15.166], [-16.819, -4.542, 15.012], [-10.156, -0.57, 17.528], [-12.714, -1.551, 17.654], [-15.324, -2.506, 17.636], [-17.896, -3.387, 17.583], [-12.67, 1.254, 17.772], [-15.329, 0.351, 17.736], [-17.889, -0.579, 17.576], [-20.464, -1.464, 17.655], [-15.365, 3.22, 17.754], [-17.889, 2.225, 17.566], [-20.464, 1.31, 17.541], [-23.074, 0.358, 17.537], [-11.434, 0.356, 20.063], [-14.02, -0.581, 20.063], [-16.606, -1.517, 20.063], [-19.192, -2.453, 20.063], [-14.02, 2.228, 20.063], [-16.606, 1.292, 20.063], [-19.192, 0.356, 20.063], [-21.777, -0.581, 20.063], [-16.606, 4.1, 20.063], [-19.192, 3.164, 20.063], [-14.02, -3.389, 20.063], [-16.606, -4.326, 20.063], [-10.142, -0.581, 22.393], [-12.727, -1.517, 22.393], [-15.313, -2.453, 22.393], [-17.899, -3.389, 22.393], [-12.727, 1.292, 22.393], [-15.313, 0.355, 22.393], [-17.899, -0.581, 22.393], [-20.484, -1.517, 22.393], [-15.313, 3.164, 22.393], [-17.899, 2.228, 22.393], [-20.484, 1.292, 22.393], [-23.07, 0.355, 22.393]]}, "structure_relaxed_by_DFT": {"cell_angstrom": [[-7.757, 5.617, 0.0], [-7.757, -5.617, 0.0], [0.0, 0.0, 27.893]], "elements": ["Ta", "Ta", "Ta", "Ta", "Ta", "C", "C", "C", "C", "C", "Ta", "Ta", "Ta", "Ta", "Ta", "Ta", "Ta", "Ta", "Ta", "Ta", "C", "C", "C", "C", "C", "Ta", "Ta", "Ta", "Ta", "Ta", "Ta", "Ta", "Ta", "Ta", "Ta", "C", "C", "C", "C", "C", "Ta", "Ta", "Ta", "Ta", "Ta", "Ta", "Ta", "Ta", "Ta", "Ta", "C", "C", "C", "C", "C", "Ta", "Ta", "Ta", "Ta", "Ta", "Ta", "Ta", "Ta", "Ta", "Ta", "Ta", "Ta", "Ta", "Ta", "Ta", "Ta", "Ta", "Ta", "Ta", "Ta", "Ta", "Ta", "Ta", "Ta", "Ta", "Ta", "Ta", "Ta", "Ta", "Ta", "Ta", "Ta", "Ta", "Ta", "Ta", "Ta", "Ta", "Ta", "Ta", "Ta", "Ta", "Ta", "Ta", "Ta", "Ta", "Ta", "Ta", "Ta", "Ta", "Ta", "Ta", "Ta", "Ta"], "positions_angstrom": [[-10.86, 1.054, 5.564], [-7.757, 1.054, 5.564], [-4.654, 1.054, 5.564], [-1.551, 1.054, 5.564], [-13.962, 1.054, 5.564], [-4.654, -3.072, 5.5], [-9.308, 2.546, 5.5], [-6.205, 2.546, 5.5], [-10.86, -3.072, 5.5], [-7.757, -3.072, 5.5], [-3.103, -1.592, 5.847], [-7.757, 4.025, 5.847], [-12.411, -1.592, 5.847], [-9.308, -1.592, 5.847], [-6.206, -1.592, 5.847], [-4.654, -3.292, 7.819], [-9.309, 2.325, 7.819], [-6.206, 2.325, 7.819], [-10.86, -3.292, 7.819], [-7.757, -3.292, 7.819], [-3.103, -1.761, 7.987], [-7.757, 3.856, 7.987], [-12.411, -1.761, 7.987], [-9.308, -1.761, 7.987], [-6.206, -1.761, 7.987], [-4.654, -0.232, 8.174], [-1.551, -0.232, 8.174], [-13.963, -0.232, 8.174], [-10.86, -0.232, 8.174], [-7.757, -0.232, 8.174], [-3.103, -1.992, 10.136], [-7.757, 3.639, 10.167], [-12.417, -1.982, 10.167], [-9.31, -1.988, 10.139], [-6.212, -2.0, 10.182], [-4.661, -0.477, 10.332], [-1.548, -0.448, 10.343], [-13.966, -0.441, 10.376], [-10.864, -0.452, 10.342], [-7.757, -0.469, 10.336], [-12.406, 1.067, 10.53], [-9.291, 1.059, 10.501], [-6.208, 1.047, 10.547], [-3.123, 1.049, 10.504], [-7.766, -4.531, 10.535], [-4.671, -0.694, 12.5], [-1.602, -0.634, 12.526], [-13.984, -0.585, 12.56], [-10.792, -0.666, 12.523], [-7.756, -0.637, 12.518], [-12.36, 0.879, 12.719], [-9.245, 0.888, 12.704], [-6.212, 0.839, 12.914], [-3.179, 0.843, 12.706], [-7.818, -4.702, 12.737], [-10.788, 2.385, 12.718], [-7.737, 2.425, 12.779], [-4.683, 2.378, 12.765], [-9.402, -3.22, 12.74], [-6.213, -3.231, 13.0], [-11.862, 0.516, 14.899], [-14.036, -1.032, 15.334], [-16.612, -1.827, 15.131], [-19.274, -2.269, 15.138], [-13.947, 2.142, 15.721], [-16.22, 0.998, 15.017], [-18.911, 0.529, 14.951], [-21.688, -0.68, 15.065], [-16.402, 3.817, 15.064], [-19.085, 3.331, 15.141], [-14.0, -3.655, 15.18], [-16.85, -4.667, 14.971], [-10.126, -0.686, 17.473], [-12.682, -1.66, 17.645], [-15.295, -2.602, 17.611], [-17.883, -3.484, 17.548], [-12.651, 1.149, 17.737], [-15.283, 0.216, 17.644], [-17.836, -0.685, 17.544], [-20.424, -1.568, 17.625], [-15.331, 3.11, 17.707], [-17.839, 2.107, 17.527], [-20.414, 1.199, 17.556], [-23.054, 0.26, 17.517], [-11.398, 0.256, 19.972], [-13.984, -0.68, 19.972], [-16.57, -1.616, 19.972], [-19.156, -2.552, 19.972], [-13.984, 2.128, 19.972], [-16.57, 1.192, 19.972], [-19.156, 0.256, 19.972], [-21.741, -0.68, 19.972], [-16.57, 4.001, 19.972], [-19.156, 3.065, 19.972], [-13.984, -3.489, 19.972], [-16.57, -4.425, 19.972], [-10.106, -0.68, 22.302], [-12.691, -1.616, 22.302], [-15.277, -2.552, 22.302], [-17.863, -3.489, 22.302], [-12.691, 1.192, 22.302], [-15.277, 0.256, 22.302], [-17.863, -0.68, 22.302], [-20.448, -1.616, 22.302], [-15.277, 3.065, 22.302], [-17.863, 2.128, 22.302], [-20.448, 1.192, 22.302], [-23.034, 0.256, 22.302]]}, "run_times": ["search of a film's placings with PET-MAD (108 atoms): 99 s on 16 vCPUs (AMD EPYC).", "r²SCAN+rVV10 relaxation of a slab, 5 runs (48 to 108 atoms): 36 to 514 s each on 16 vCPUs (AMD EPYC, Intel Xeon)."]}